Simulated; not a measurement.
{"property": "XPS core-level shifts at a defect", "host": "wurtzite AlN", "formula": "AlN", "space_group": "P6_3mc", "defect": "a vacancy of N next to an interstitial H", "symbol": "v_N–H_i(0)", "charge": 0, "series": ["Core-level shifts of the host's atoms around an interstitial guest next to a vacancy of N in wurtzite AlN"], "method": "Every value is calculated by DFT, and not measured, in the plane-wave PAW program VASP 6.6.1. The cell has 160 sites, on a lattice from r²SCAN in our DFT code, with one mean-value k-point, a cutoff of 410 eV and the PAW files Al_GW, H and N. The start is the lowest state of this charge in an earlier search of many sites, shapes and spins, in r²SCAN and HSE06. Its relaxation is in the meta-GGA r²SCAN, as a closed shell. That state's bonds, charges and core levels are used to choose at most three atoms, within 5.5 Å of the defect. On that structure, r²SCAN, the screened hybrid HSE06 and the GGA PBEsol give each one's binding energy as the difference of two total energies (ΔSCF), without and with a whole core hole. Its electron leaves the cell, the valence electrons relax, and the atoms and the other core electrons are held. The hole has no spin, and there is no spin–orbit coupling. Such an energy holds a constant of the PAW file, so only its shift is given, from a reference in the same supercell. Our own code aligns each cell with the perfect one by its far atoms' core levels, and takes out the potential of a charged defect's images, as Kumagai and Oba's point charges (Phys. Rev. B 89, 195205) in the crystal's calculated static permittivity. Bader charges are from critic2, with the smooth valence density summed in the whole density's basins, so they can differ from all-electron ones. The warm-ups start from neutral atoms' density, which in a charged cell draws a harmless warning from VASP's mixer (BRMIX).", "definitions": "A positive shift is to a higher binding energy. It's that between two peaks of one sample, with one Fermi level, in the limit of few defects. A defect that moves the Fermi level also moves all the peaks together, which isn't counted. A charged defect's own potential is counted, with no screening by free carriers or by a nearby defect of the other sign. The initial-state part is from the Kohn–Sham core level in the ground state, and the screening part is the rest, which is negative where the electrons screen the hole better than at the reference. The final state is the one that an SCF with a closed shell reached, and there are no satellites, widths or intensities. Few atoms lie beside a dilute defect, so a shift doesn't show that its peak could be seen. A small v is a vacancy.", "lab_check": "This method missed its lab check, whose mark was a mean miss of 25%. On 36 shifts of a host's atom with one or two known bonds changed, r²SCAN's mean miss was 0.63 eV, or 56% of the measured shifts' mean size (59% in HSE06 and 52% in PBEsol). Of the 34 that were measured at 0.3 eV or more, it gave 33 the right sign and 1 almost no shift, but it gave the smaller shift of Si–H in silicon the wrong sign. All are lines of O, C, Si, Ge or As, so no metal's line was checked, and none was measured at a lone defect in a bulk crystal. They are of the same bond at a surface, at an interface or in a film, where its strain, screening and charge differ. Our shift was too large in 13 of the 14 where our defect was charged (mostly O–H), and too small in 15 of the 22 where it was neutral. On 6 shifts between two forms of a guest, mostly in heavily doped or implanted samples, r²SCAN's mean miss was 2.55 eV (89%), with every sign right. Most of that miss is from two shifts in SiO₂ between forms of opposite charge, which it made about 2.5 times too large.", "known_error": "In our tests in r²SCAN, a cell about twice as large moved 35 shifts at 16 charged defects by a mean 0.02 eV (1.5% of their mean size) and at most 0.08, and 12 shifts at 6 neutral ones by a mean 0.04 eV (6%) and at most 0.15, at a deep defect in silicon. A cutoff of 600 eV with harder PAW files for the light elements moved 20 shifts by a mean 0.01 eV (0.7%). Like atoms' core levels in the perfect cells differ by up to 0.04 eV, and mostly by under 0.01, so a shift of under 0.1 eV means little. Searching 61 defects again, with three times the random moves, found a lower state at 7 of their 183 stable charges (4%).", "notes": ["H has no core level.", "In our tests on a few gas molecules, the frozen core of this PAW file for Al put two Al 2p shifts a mean 0.15 eV (12%) off all-electron ΔSCF's in PySCF."], "lines": [{"line": "Al 2p", "atom": "Al2", "which": "the Al whose bonds the defect changes most, or one of several such, which is on or near a site of its own, 1.6 Å from the nearest part of the defect", "neighbours_in_r²SCAN": "1 H at 1.64 Å and 3 N at 1.89 to 1.91 Å", "Bader_charge_in_r²SCAN_e": 2.31, "against": "the line of Al in the perfect crystal", "shift_eV": {"r²SCAN": 0.11, "HSE06": 0.18, "PBEsol": 0.1}, "agreement_between_methods": "The three methods don't settle the sign, as at least one is within 0.1 eV of zero. They span 0.08 eV, or 62% of their mean size.", "parts_in_r²SCAN_eV": {"initial_state": 0.42, "screening": -0.31}, "alignment_and_images_included_in_r²SCAN_eV": -0.02, "reference_sites_in_r²SCAN": [{"neighbours": "4 N at 1.89 to 1.90 Å", "Bader_charge_e": 2.4}]}, {"line": "N 1s", "atom": "N8", "which": "of the N at and around the defect, the one with the largest initial-state shift, which is on or near a site of its own, 2.3 Å from the nearest part of the defect", "neighbours_in_r²SCAN": "4 Al at 1.86 to 1.90 Å", "Bader_charge_in_r²SCAN_e": -2.38, "against": "the line of N in the perfect crystal", "shift_eV": {"r²SCAN": -0.26, "HSE06": -0.25, "PBEsol": -0.24}, "agreement_between_methods": "The three methods agree on the sign. They span 0.02 eV, or 8% of their mean size.", "parts_in_r²SCAN_eV": {"initial_state": -0.22, "screening": -0.04}, "alignment_and_images_included_in_r²SCAN_eV": -0.02, "reference_sites_in_r²SCAN": [{"neighbours": "4 Al at 1.89 to 1.90 Å", "Bader_charge_e": -2.4}]}, {"line": "N 1s", "atom": "N15", "which": "of the N at and around the defect, the one with the largest positive initial-state shift, which is on or near a site of its own, 3.0 Å from the nearest part of the defect", "neighbours_in_r²SCAN": "4 Al at 1.89 to 1.92 Å", "Bader_charge_in_r²SCAN_e": -2.4, "against": "the line of N in the perfect crystal", "shift_eV": {"r²SCAN": 0.03, "HSE06": 0.04, "PBEsol": 0.03}, "agreement_between_methods": "The three methods agree that it's within 0.1 eV of zero. They span 0.01 eV.", "parts_in_r²SCAN_eV": {"initial_state": 0.2, "screening": -0.17}, "alignment_and_images_included_in_r²SCAN_eV": -0.02, "reference_sites_in_r²SCAN": [{"neighbours": "4 Al at 1.89 to 1.90 Å", "Bader_charge_e": -2.4}]}], "structure_in_r²SCAN": {"shape": "One H lies between the sites, with 2 Al at 1.64 Å. A 4-fold site of N is empty, 1.74 Å from the H.", "largest_force_eV_per_Å": 0.02, "triplet_above_the_closed_shell_at_this_structure_and_k_point_eV": 2.55, "nearest_and_most_shifted_atoms": {"columns": "atom, x, y and z (Å from the defect's middle), Bader charge (e), and initial-state shift (eV; Al 2p and N 1s) from its own site in the perfect crystal, or for one of the defect's own atoms from its reference", "rows": ["H1 -0.629 -0.364 0.482 -0.94 –", "Al2 0.548 -1.452 0.156 +2.31 +0.42", "Al3 -0.982 1.200 0.157 +2.31 +0.41", "Al4 2.174 1.258 0.047 +1.65 +0.34", "Al5 0.668 0.386 -2.393 +1.81 +0.38", "Al6 -2.418 -1.396 0.107 +2.41 +0.03", "N7 -2.547 0.393 -0.526 -2.38 -0.22", "N8 -0.933 -2.404 -0.527 -2.38 -0.22", "N9 0.661 -1.457 2.056 -2.38 -0.07", "N10 -0.933 1.301 2.057 -2.38 -0.07", "Al11 0.614 0.356 2.603 +2.40 +0.04", "N12 -2.467 -1.423 2.015 -2.39 -0.02", "Al13 -0.920 -2.332 2.609 +2.40 -0.01", "Al14 -2.483 0.371 2.611 +2.40 -0.01", "N15 2.159 1.247 1.966 -2.40 +0.20", "N16 -0.911 1.252 -2.963 -2.40 +0.16", "N17 0.627 -1.416 -2.963 -2.40 +0.16"]}, "primitive_cell_Å": ["3.1071 0.0000 0.0000", "-1.5536 2.6908 0.0000", "0.0000 0.0000 4.9789"], "supercell_matrix": [[-4, 0, 0], [1, -2, 2], [2, 5, 0]], "nearest_image_Å": 12.4}, "run_times": ["r²SCAN relaxation in VASP, with core levels and a triplet's single point (160 atoms): 473 s on 16 vCPUs (AMD EPYC).", "r²SCAN relaxation of the perfect cell in VASP, with core levels (160 atoms): 205 s on 16 vCPUs (AMD EPYC).", "r²SCAN single point in VASP, and its Bader charges in critic2, 2 runs (160 atoms): 179 to 245 s each on 16 vCPUs (AMD EPYC).", "r²SCAN single points without a core hole and with each, in VASP, from a semilocal warm-up, 3 runs (160 atoms): 252 to 696 s each on 16 vCPUs (AMD EPYC).", "HSE06 single point without a core hole, in VASP, from a semilocal warm-up, 2 runs (160 atoms): 627 s each on 16 vCPUs (AMD EPYC, Intel Xeon).", "HSE06 single point with a core hole, in VASP, from a semilocal warm-up, 5 runs (160 atoms): 383 to 529 s each on 16 vCPUs (AMD EPYC).", "PBEsol single points without a core hole and with each, in VASP, from a semilocal warm-up, 3 runs (160 atoms): 89 to 372 s each on 16 vCPUs (AMD EPYC, Intel Xeon).", "PBEsol single point without a core hole, in VASP, from a semilocal warm-up (160 atoms): 59 s on 16 vCPUs (Intel Xeon)."]}